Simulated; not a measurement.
{"formula": "AgReBr6", "space_group": "R-3", "property": "orbital make-up of the electronic states", "method": {"name": "r²SCAN+rVV10, with Löwdin's projections of the states", "program": "our DFT code", "known_error": "In our tests on 61 crystals, our DFT code and VASP agreed within 0.05 eV on a centre and 1 point on a share nine times in ten, but another choice of orbitals often changes a share by 10 to 60% of itself, and typically moves a centre by 0.1 eV, or by 0.3 for an early metal's d and 0.7 for a metal's p."}, "notes": ["Our DFT code projects the states on free atoms' orbitals, made orthogonal by Löwdin's method, and our own script averages over energy, so counts and shares are approximate.", "A shell's centre is the mean energy of the middle 80% of its filled states, over all its element's atoms, and its marks are the means around their 10% and 90% points. Its count includes its share of the bonds, so a formally empty shell has one too.", "Energies are from the Fermi level, and states are counted down to −12 eV, or −17 for Br 4p. A shell may have gaps between its marks, so its centre is a mean and needn't be a level. Weight in a distant band can pull a mark far out, and the centre too.", "Densities of states are of both spins, and are converged to about 5%, except beside narrow peaks and in dips. Those at the Fermi level are averaged over about 0.1 eV, so beside a steep edge they take in its tail.", "The rest of the states lies in shells that aren't named, such as most elements' outer s, or in no orbital, as between the atoms. Most metals' empty p shells aren't projected on, so their neighbours' counts and shares take in part of that weight.", "These states are calculated without spin–orbit coupling, which would split Br 4p and Re 5d.", "The remaining notes are on the crystal's structure and ground state.", "Without a U, r²SCAN+rVV10 can turn an insulating oxide or halide with moments into a metal.", "The magnetic orders were compared without spin–orbit coupling, which is strong on Re, and can change which is lowest.", "r²SCAN+rVV10 can give a metal moments that are too large, or that the real one lacks, and can choose the wrong order."], "caution": "The crystal's structure or ground state is in some doubt; see the notes after the results.", "structure": {"cell": {"a": 6.446, "c": 17.81}, "sites": [["Ag", "3a", 0, 0, 0], ["Re", "3b", 0, 0, 0.5], ["Br", "18f", 0.005, 0.3633, 0.0873]], "relaxed_in": "r²SCAN+rVV10", "starting_structure": "a calculated one from the Open Quantum Materials Database"}, "values": {"filled_shells": {"Ag 4d": {"electrons_per_atom": 9.8, "centre_eV": -2.93, "lower_mark_eV": -4.2, "upper_mark_eV": -1.4}, "Re 5d": {"electrons_per_atom": 5.2, "centre_eV": -3.39, "lower_mark_eV": -5.0, "upper_mark_eV": -0.4}, "Br 4p": {"electrons_per_atom": 5.3, "centre_eV": -2.69, "lower_mark_eV": -4.9, "upper_mark_eV": -0.8}}, "states_at_the_fermi_level_per_eV_per_atom": 0.43, "mean_states_per_eV_per_atom_in_ranges_from_the_fermi_level": {"−1.5 to 0 eV": 0.92, "−0.3 to 0 eV": 0.49, "0 to 0.3 eV": 0.41, "0 to 1.5 eV": 0.32}, "shares_at_the_fermi_level_percent": {"Br 4p": 58, "Re 5d": 34, "Ag 4d": 7, "the rest": 1}, "states_at_the_fermi_level_per_eV_per_atom_of_its_element": {"Ag 4d": 0.23, "Re 5d": 1.17, "Br 4p": 0.33}}, "ground_state": {"method": "r²SCAN+rVV10", "program": "our DFT code", "energy_above_hull_meV_per_atom": 8, "magnetic_order": "ferromagnetic"}, "notes_on_the_results": {"notes": ["Within 1.5 eV of the Fermi level the density of states, per eV and atom and averaged over about 0.1 eV, is highest (1.39) at −1.35 eV. Unaveraged, it is under 0.002, as in a gap or a very light band, from about +0.32 to +0.72 eV.", "The remaining notes are on the crystal's structure and ground state.", "The Re ions lie on a symmetry axis and, by a rough count from the net moment, may have their d level partly filled. Uniform strains that split it led to no clearly lower state, but no run started from a Jahn–Teller distortion that alternates from ion to ion. So r²SCAN+rVV10 could have missed a gap that needs such a distortion, or an order of the orbitals or charges."]}, "run_times": {"this_property": ["Our DFT code, r²SCAN+rVV10 single point with density of states (8 atoms, 7×7×7 k-mesh, 13×13×13 k-mesh for the density of states, spin-polarised): 81 s on 16 vCPUs (Intel Xeon)."]}}